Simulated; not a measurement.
{"formula": "ScInO", "space_group": "R-3m", "property": "orbital make-up of the electronic states", "method": {"name": "r²SCAN, with Löwdin's projections of the states", "program": "our DFT code", "known_error": "In our tests on 61 crystals, our DFT code and VASP agreed within 0.05 eV on a centre and 1 point on a share nine times in ten, but another choice of orbitals often changes a share by 10 to 60% of itself, and typically moves a centre by 0.1 eV, or by 0.3 for an early metal's d and 0.7 for a metal's p."}, "notes": ["Our DFT code projects the states on free atoms' orbitals, made orthogonal by Löwdin's method, and our own script averages over energy, so counts and shares are approximate.", "A shell's centre is the mean energy of the middle 80% of its filled states, over all its element's atoms, and its marks are the means around their 10% and 90% points. Its count includes its share of the bonds, so a formally empty shell has one too.", "What a shell has below the lowest energy that is counted, as in the 2s bands of N, O and F, is left out, so its count can be short.", "Energies are from the Fermi level, and states are counted down to −12 eV, or −17 for In 5s. A shell may have gaps between its marks, so its centre is a mean and needn't be a level. Weight in a distant band can pull a mark far out, and the centre too.", "Densities of states are of both spins, and are converged to about 5%, except beside narrow peaks and in dips. Those at the Fermi level are averaged over about 0.1 eV, so beside a steep edge they take in its tail.", "The rest of the states lies in shells that aren't named, such as most elements' outer s, or in no orbital, as between the atoms. Most metals' empty p shells aren't projected on, so their neighbours' counts and shares take in part of that weight.", "The d shell of Sc is wide enough to take in part of the neighbours' states, so its weight in the filled states and at the Fermi level can be too high.", "These states are calculated without spin–orbit coupling, which would split In 5p."], "values": {"filled_shells": {"Sc 3d": {"electrons_per_atom": 1.4, "centre_eV": -4.98, "lower_mark_eV": -7.4, "upper_mark_eV": -0.8}, "In 5s": {"electrons_per_atom": 1.2, "centre_eV": -5.26, "lower_mark_eV": -8.6, "upper_mark_eV": -2.3}, "In 5p": {"electrons_per_atom": 2.0, "centre_eV": -2.98, "lower_mark_eV": -7.2, "upper_mark_eV": -0.7}, "O 2p": {"electrons_per_atom": 4.9, "centre_eV": -6.29, "lower_mark_eV": -7.4, "upper_mark_eV": -5.0}}, "states_at_the_fermi_level_per_eV_per_atom": 0.44, "mean_states_per_eV_per_atom_in_ranges_from_the_fermi_level": {"−1.5 to 0 eV": 0.24, "−0.3 to 0 eV": 0.28, "0 to 0.3 eV": 0.33, "0 to 1.5 eV": 0.68}, "shares_at_the_fermi_level_percent": {"In 5p": 43, "Sc 3d": 40, "In 5s": 8, "O 2p": 2, "the rest": 7}, "states_at_the_fermi_level_per_eV_per_atom_of_its_element": {"Sc 3d": 0.53, "In 5s": 0.1, "In 5p": 0.57, "O 2p": 0.031}}, "structure": {"cell": {"a": 3.458, "c": 30.634}, "sites": [["Sc", "6c", 0, 0, 0.1223], ["In", "6c", 0, 0, 0.3719], ["O", "6c", 0, 0, 0.1951]], "relaxed_in": "r²SCAN", "starting_structure": "a calculated one from the Alexandria database"}, "ground_state": {"method": "r²SCAN", "program": "our DFT code", "energy_above_hull_meV_per_atom": 102, "magnetic_order": "none"}, "notes_on_the_results": {"notes": ["Within 1.5 eV of the Fermi level the density of states, per eV and atom and averaged over about 0.1 eV, is highest (1.57) at +1.35 eV. Within 1.5 eV of the Fermi level it is lowest (0.089) at −0.70 eV."]}, "run_times": {"this_property": ["Our DFT code, r²SCAN single point with density of states (6 atoms, 12×12×12 k-mesh, 22×22×22 k-mesh for the density of states): 28 s on 16 vCPUs (AMD EPYC)."]}}